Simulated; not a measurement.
{"formula": "CrGeSbO6", "space_group": "P4_2nm", "property": "lattice thermal conductivity", "of": {"temperature_K": 600}, "method": {"name": "the phonons' Boltzmann equation with three-phonon, four-phonon and isotope scattering but none by spins, and wave-like tunnelling between branches, on forces from r²SCAN+U", "program": "The DFT code, phono3py 4.13 and FourPhonon 1.3, with our own scripts for the force constants", "known_error": "In our test of r²SCAN near 300 K on 44 crystals that are bonded in three dimensions, it lay typically 13% above single crystals' measured values and 50% above polycrystals', and one in ten was off by a factor of 2. None of those was a metal or a magnet, or held hydrogen."}, "notes": ["The conductivity is a mean over directions, for the perfect lattice as it is at 0 K, whether or not that survives to this temperature.", "The force constants were fitted to the forces in 40 randomly displaced supercells, with Born charges found by perturbation theory with PBEsol+U, on the crystal as relaxed in that, with a U of 2.8 eV on Cr.", "The strongest bonds set the cubic forces' share, which says little of a loosely held atom.", "The carriers' medians are weighted by the heat that each mode carries, and that of the free path needn't be the product of the other two. These medians follow whichever modes still carry the heat, so more scattering can raise them.", "Branches are counted from the lowest at each wavevector.", "The phonons' mesh has 405 wavevectors, and a listed mode's share of the heat is that of all its equivalent wavevectors together. The modes nearest Γ also stand for the longer waves that the mesh misses, so their shares, and those of the lowest frequencies, depend on the mesh.", "Tunnelling between branches is in the conductivity, and is left out of the shares of the heat and of the medians.", "The crystal is taken as perfectly ordered, and any mixing of its elements on one kind of site, as in a solid solution, would usually lower the conductivity, and greatly if their masses differ widely.", "The heat capacity and the diffusivity too are the vibrations' alone.", "Wavevectors q are in the reciprocal axes of the conventional cell.", "The values leave out spin–orbit coupling.", "The remaining notes are on the crystal's structure and ground state.", "In our tests on oxides, the gap in r²SCAN with a U missed measured ones by 0.5 eV on average, and was about as often too wide as too narrow.", "r²SCAN+U can choose the wrong magnetic order, or give one to a crystal that really has none."], "values": {"conductivity_W_per_m_K": 14, "conductivity_by_axis_W_per_m_K": {"a": 13, "b": 13, "c": 17}, "isotopically_pure_conductivity_W_per_m_K": 15, "conductivity_in_100_nm_grains_W_per_m_K": 9.2, "conductivity_by_axis_within_one_100_nm_grain_W_per_m_K": {"a": 9.0, "b": 9.0, "c": 9.8}, "frequency_below_which_heat_is_carried_in_100_nm_grains_cm-1": {"50%": 129, "90%": 307}, "percent_of_heat_by_the_lowest_three_branches_in_100_nm_grains": 59, "lattice_thermal_diffusivity_mm2_per_s": 4.0, "isochoric_heat_capacity_MJ_per_m3_K": 3.63, "heat_carriers": {"median_free_path_nm": 46, "median_speed_km_per_s": 4.2, "median_lifetime_ps": 8.8, "percent_of_heat_capacity_that_carries_half_the_heat": 0.83}, "frequency_below_which_heat_is_carried_cm-1": {"50%": 99, "90%": 253}, "percent_of_heat_by_frequency_cm-1": {"0 to 50": 15, "50 to 100": 36, "100 to 150": 25, "150 to 200": 11, "200 to 250": 3, "250 to 300": 3, "300 to 350": 3, "over 350": 4}, "percent_of_heat_by_branch": {"1": 32, "2": 18, "3": 22, "4": 4, "5": 8, "6": 2, "7 to 54": 15}, "modes_that_carry_the_most_heat": [{"branch": 3, "at": "q = (0, 0, 1/5)", "equivalent_wavevectors": 2, "frequency_cm-1": 68, "speed_km_per_s": 9.0, "lifetime_ps": 47, "percent_of_heat": 5.1}, {"branch": 3, "at": "q = (1/9, 0, 1/5)", "equivalent_wavevectors": 8, "frequency_cm-1": 90, "speed_km_per_s": 8.1, "lifetime_ps": 15, "percent_of_heat": 5.1}, {"branch": 1, "at": "q = (1/9, 0, 0)", "equivalent_wavevectors": 4, "frequency_cm-1": 38, "speed_km_per_s": 4.5, "lifetime_ps": 58, "percent_of_heat": 3.7}, {"branch": 3, "at": "q = (1/9, 0, 0)", "equivalent_wavevectors": 4, "frequency_cm-1": 57, "speed_km_per_s": 6.9, "lifetime_ps": 24, "percent_of_heat": 3.5}, {"branch": 1, "at": "q = (1/9, 0, 1/5)", "equivalent_wavevectors": 8, "frequency_cm-1": 48, "speed_km_per_s": 4.3, "lifetime_ps": 32, "percent_of_heat": 3.0}, {"branch": 1, "at": "q = (1/9, 1/9, 1/5)", "equivalent_wavevectors": 8, "frequency_cm-1": 49, "speed_km_per_s": 3.9, "lifetime_ps": 38, "percent_of_heat": 2.6}, {"branch": 1, "at": "q = (2/9, 1/9, 1/5)", "equivalent_wavevectors": 16, "frequency_cm-1": 76, "speed_km_per_s": 4.6, "lifetime_ps": 13, "percent_of_heat": 2.1}, {"branch": 1, "at": "q = (1/9, 1/9, 0)", "equivalent_wavevectors": 4, "frequency_cm-1": 35, "speed_km_per_s": 3.1, "lifetime_ps": 77, "percent_of_heat": 1.9}], "heat_capacity_weighted_anharmonic_linewidth_percent_of_frequency": 1.6, "cubic_forces_at_classical_thermal_displacements_percent_of_harmonic": 17, "four_phonon_percent_of_heat_carrying_phonons_scattering": 5, "tunnelling_percent_of_conductivity": 4}, "structure": {"cell": {"a": 4.536, "c": 8.993}, "sites": [["Cr", "2a", 0, 0, 0], ["Ge", "2a", 0, 0, 0.3327], ["Sb", "2a", 0, 0, 0.6668], ["O", "4c", 0.19, 0.19, 0.1725], ["O", "4c", 0.1914, 0.1914, 0.494], ["O", "4c", 0.2018, 0.2018, 0.8328]], "relaxed_in": "r²SCAN+U (U = 1 eV on Cr)", "starting_structure": "a calculated one from the Materials Project"}, "ground_state": {"method": "r²SCAN+U", "program": "dft", "energy_above_hull_meV_per_atom": 0, "magnetic_order": "antiferromagnetic"}, "notes_on_the_results": {"notes": ["The forces are those of the antiferromagnetic state that was calculated, at 0 K. Its spins then have less symmetry than the crystal, so the fit averages the force constants over their domains, and misses the harmonic forces by 0.9%. Heat that the spins carry is left out, and so is their scattering of phonons. That scattering would lower the lattice's part, above all where the spins are disordered. In our test at 300 K, MnF₂, MnO and MnTe, and NiO and Fe₂O₃ with a U, came out at 0.7 to 1.4 times their measured conductivities, but Cr₂O₃ at 3.4 times.", "The conductivity would be 5% higher without four-phonon scattering, and 1% higher in the relaxation-time approximation.", "Our own correction for the longest sound waves, which phono3py's mesh samples poorly, gives 14% of the conductivity.", "The grains' walls are taken to scatter every phonon. The conductivity in grains includes 0.63 W/(m K) of tunnelling, which was calculated again with the walls' scattering added to the modes' widths. The values by axis within one grain include tunnelling.", "Tunnelling isn't calculated again for the mean values without four-phonon scattering and with one isotope of each element, but is held at 0.62 W/(m K).", "By the fitted force constants, the lowest optical mode at Γ is 134 cm⁻¹, moving the atoms mostly perpendicular to c, with 64% of its kinetic energy on Sb and 26% on Ge; and the lowest mode of the waves that double the cell, at Z, is 80 cm⁻¹, moving the atoms mostly perpendicular to c, with 42% of its kinetic energy on Sb, 23% on O, 22% on Ge and 13% on Cr. A mode can be low because its atoms are heavy, so these shares needn't show which atom is held most loosely.", "A separate calculation of its harmonic spectrum, by frozen waves, found no imaginary mode at its own wavevectors."]}, "run_times": {"this_property": ["Drawing of randomly displaced supercells: 4 s on 4 vCPUs (AMD EPYC).", "r²SCAN+U single point, 44 runs (spin-polarised): from 23 s (108 atoms, 3 k-points) to 2.6 min (180 atoms, 2×2×2 k-mesh) on 16 vCPUs (AMD EPYC), summing to 38 min.", "PBEsol+U single point (36 atoms, 24 k-points, spin-polarised): 28 s on 4 vCPUs (AMD EPYC).", "PBEsol+U single point (36 atoms, 96 k-points, spin-polarised): 36 s on 16 vCPUs (AMD EPYC).", "PBEsol+U relaxation (36 atoms, 24 k-points, spin-polarised, 6 steps): 21 s on 16 vCPUs (AMD EPYC).", "PBEsol+U single point with band energies, 2 runs (36 atoms, 96 k-points, spin-polarised): 43 s (bands at 20 k-points) and 66 s (bands at 67 k-points) on 16 vCPUs (AMD EPYC).", "PBEsol+U DFPT permittivity and Born charges with their ground state (36 atoms, 54 k-points, further k-points of its own for the field's response, spin-polarised): 1.7 min on 16 vCPUs (AMD EPYC).", "phono3py and FourPhonon, phonon Boltzmann transport with three-phonon scattering and randomly sampled four-phonon processes, after a fit of force constants to given forces (18 atoms, 405 three-phonon q-points): 3.0 min on 16 vCPUs (AMD EPYC).", "Together these used 12 vCPU-hours."]}}